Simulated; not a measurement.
{"formula": "Cd3SiO5", "space_group": "P4/nmm", "property": "electronic permittivity and Born charges", "method": {"name": "HSE06 perturbation theory, with the ions held, on the structure from r²SCAN", "program": "dft", "known_error": "In our tests of HSE06 on 19 crystals without moments, the electronic permittivity was typically 2% from the measured one, and at worst 35% too low."}, "notes": ["The indices and the reflectance, at normal incidence, hold well below the gap and above the vibrations, and the polarisability is by Clausius and Mossotti's relation. A single permittivity is a mean over directions, and the single index and the reflectance follow from the mean electronic permittivity. The principal indices are listed lowest first, and the birefringence is their spread.", "Tensors have x along a and y in the plane of a and b, and a Born tensor is that of the atom at its site's listed position, with a row for each direction of the field. An element's sites are numbered in the structure's order.", "The structure's stability wasn't tested in HSE06.", "The remaining notes are on the crystal's structure and ground state.", "The gap of an oxide of Zn, Cd, In or tetravalent Sn in r²SCAN is often half the real one."], "values": {"electronic_permittivity": 3.75, "refractive_index": 1.94, "principal_refractive_indices": [1.926, 1.942, 1.942], "birefringence": 0.016, "reflectance_below_the_gap": 0.102, "electronic_polarisability_Å3_per_formula_unit": 13.3, "electronic_permittivity_tensor": [[3.77, 0, 0], [0, 3.77, 0], [0, 0, 3.71]], "born_charges_e": [{"site": "Cd1", "mean": 2.31, "tensor": [[2.2, 0, 0], [0, 2.2, 0], [0, 0, 2.53]]}, {"site": "Cd2", "mean": 2.48, "tensor": [[2.57, 0.29, 0.13], [0.29, 2.57, 0.13], [0.11, 0.11, 2.31]]}, {"site": "Si", "mean": 3.21, "tensor": [[3.1, 0, 0], [0, 3.1, 0], [0, 0, 3.43]]}, {"site": "O1", "mean": -2.18, "tensor": [[-2.22, 0, 0], [0, -2.22, 0], [0, 0, -2.09]]}, {"site": "O2", "mean": -2.08, "tensor": [[-1.73, 0, 0], [0, -2.38, -0.52], [0, -0.49, -2.12]]}]}, "structure": {"origin_choice": 2, "cell": {"a": 6.827, "c": 4.997}, "sites": [["Cd", "2c", 0.25, 0.25, 0.4647], ["Cd", "4d", 0, 0, 0], ["Si", "2b", 0.75, 0.25, 0.5], ["O", "2c", 0.25, 0.25, 0.8938], ["O", "8i", 0.25, 0.5607, 0.3008]], "relaxed_in": "r²SCAN", "starting_structure": "a calculated one from the Materials Project"}, "ground_state": {"method": "r²SCAN", "program": "dft", "energy_above_hull_meV_per_atom": 1, "magnetic_order": "none"}, "run_times": {"this_property": ["HSE06 single point (18 atoms, 24 k-points): 19 s on 16 vCPUs (Intel Xeon).", "HSE06 DFPT permittivity and Born charges with their ground state (18 atoms, 24 k-points, further k-points of its own for the field's response): 3.5 min on 16 vCPUs (Intel Xeon).", "Together these used 61 vCPU-minutes."]}}